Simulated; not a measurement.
{"title": "First ligand exchange, on hydroxylated wurtzite ZnO(0001), with 5.6 bridging OH per nm²: Sn(NMe₂)₄ binds at O–H and loses NMe₂ as HNMe₂", "sort": "first ligand exchange", "process": "Steps of this sort occur in a precursor's half-cycle of atomic layer deposition. These molecules and this surface are one of many combinations that were calculated for comparison, and need not be a working process.", "equation": "O–H* + Sn(NMe₂)₄ → O–Sn(NMe₂)₃* + HNMe₂", "notation": "A star marks what is bound to the surface. NMe₂ is dimethylamido.", "surface": "hydroxylated wurtzite ZnO(0001), with 5.6 bridging OH per nm²", "molecules": ["Sn(NMe₂)₄, tetrakis(dimethylamido)tin (TDMASn)", "HNMe₂, dimethylamine"], "series": [{"series": "on several surfaces: Sn(NMe₂)₄ binds at X–H and loses NMe₂ as HNMe₂", "what_changes": "the surface", "here": "hydroxylated wurtzite ZnO(0001), with 5.6 bridging OH per nm²"}, {"series": "on hydroxylated wurtzite ZnO(0001), with 5.6 bridging OH per nm²: M(NMe₂)₄ binds at O–H and loses NMe₂ as HNMe₂", "what_changes": "the central atom M", "here": "Sn"}], "method": {"slab": "The slab was cut from the bulk crystal, with 4 bilayers, of which the lowest 2 are held. It has one OH for every two top Zn, at places that were sought with the learned potential PET-MAD and ranked in r²SCAN+rVV10. Its back has H on half of the O, which fills its bands. The cell has r²SCAN+rVV10's own lattice constants. The slab is undoped, so the field of the crystal's spontaneous polarisation isn't screened by carriers. For this record DFT relaxed all but the 54 held atoms of the slab's 114 (Zn₄₈H₁₂O₅₄), in a periodic cell of 11.17 by 11.17 Å at 120° (1.08 nm²) that is 30 Å high.", "dft": "Plane-wave PAW DFT in our DFT code, with a cutoff of 540 eV (around which the plane waves fade out), the Γ point alone, Gaussian smearing of 0.01 eV and a dipole correction. Each gas is one molecule in a box, at the same cutoff. Structures were converged on r²SCAN+rVV10's own forces, to 0.03 eV/Å unless a doubt says otherwise, by our optimiser, in which a learned potential only chooses the next point. Each energy is then a single point with a search for lower electronic states, magnetic ones included. The values in HSE06-D3(BJ), rev-vdW-DF2, RPBE and ωB97M-V are such single points on r²SCAN+rVV10's structures, and not those methods' own minima or saddles. RPBE has no dispersion term, so can put a state that dispersion binds, as it does a large adsorbed molecule, far too high.", "search": "Paths were searched with the potential PET-MAD (PET-MAD-S 1.6, learned from r²SCAN without spin), with D3(BJ) added. From 16 choices of reacting atoms it relaxed 224 poses with the bonds half made, tried to climb from 32 of them to saddles, and drove the bonds from 20 other starts, and found 38 paths, repeats included. The choices were of these sorts: at an OH bonded to three Zn, with that group's own hydrogen; at an OH bonded to three Zn, with the proton of a neighbour, an OH bonded to three Zn; at an O atom bonded to four Zn, with the proton of a neighbour, an OH bonded to three Zn; at an OH bonded to three Zn, with that group's own hydrogen, from a start that also touches an O atom bonded to four Zn; at an OH bonded to three Zn, with that group's own hydrogen, from a start that also touches an OH bonded to three Zn. A second learned potential made 192 further searches for saddles and relaxed 200 poses of the adsorbed gas. 10 of the lowest paths were then tried in DFT. The record gives one that runs downhill from the gas if there is one, and otherwise the lowest, preferring those without side reactions. Each saddle has a negative curvature in DFT, and was followed down on both sides. A lower path, or another reaction altogether, may exist. Any barrier between the gas and the path's start wasn't searched for in DFT.", "zero_point_terms": "They are harmonic, from the vibrations of 18 atoms at and around the reacting bonds, with all the others held. Each is for r²SCAN+rVV10's own states, and needn't suit a method whose value is between others. None is given for a value whose free molecule isn't wholly among those atoms. ", "warnings": "The optimiser's points go through the program's interface for dynamics, which can warn of a trajectory's energy whenever the search jumps to an unrelated structure. A real change of electronic state at a given structure shows against its single point, and is then listed as a doubt."}, "known_errors": ["This sort of step missed our check against measurements. Against 4 measured apparent activation energies, of silanes with silica's OH and of water with Al–CH₃, with zero-point terms added, r²SCAN+rVV10 was off by 0.27 eV on average (31% of their mean size), and too low in 2. On the same structures the error was 0.26 eV (30%) in HSE06-D3(BJ), 0.28 eV (33%) in rev-vdW-DF2, 0.48 eV (56%) in RPBE. Of 5 differences over 0.3 eV between those cases, r²SCAN+rVV10 had the right sign in 3, and was off by 0.45 eV (55%) on average. One reference was measured in supercritical CO₂, and one is our slope through two measured rates. No barrier of a metal precursor, or on a nitride, was checked. As a rough test of energies, one molecule's ligand exchanges in r²SCAN+rVV10 released this share of a whole cycle's measured heat, which includes the film's condensation: 72% for Al₂O₃.", "In 97 random steps of this kind, searched with one potential, a second search with twice the tries found a path more than 0.1 eV lower, or one with no barrier, in 16, where barriers averaged 0.9 eV. Three slower ones hadn't ended, and neither search can find a mechanism that wasn't among its routes.", "On our structures, mostly of non-metals, VASP's single points repeated 133 of r²SCAN+rVV10's barriers to 0.008 eV on average (1% of their mean size), and 159 reaction energies to 0.012 eV (1%). A finer k-mesh moved such values by under 0.01 eV on average (under 1%), and by 0.17 eV at most.", "Energies are electronic ones, extrapolated to no smearing, with no zero-point, thermal or entropy terms and no spin–orbit coupling. They hold for this slab and coverage, and the slab's size wasn't varied for this case."], "doubts": ["Some of these results are doubtful; see the notes after them."], "reacting_bonds": {"site_and_mechanism": "at an OH bonded to three Zn, with that group's own hydrogen", "bonds_to_form": ["H112–N117", "Sn115–O106"], "bonds_to_break": ["O106–H112"], "bonds_free_to_break_or_stay": ["Sn115–N117"]}, "outcome": "Three saddles were found on the path. The path's largest rise is from the path's start to the products apart.", "values": [{"quantity": "barrier", "definition": "The energy of saddle 2 less that of the path's start. It's the path's largest rise from a minimum to a later saddle.", "eV": {"r²SCAN+rVV10": 0.42, "HSE06-D3(BJ)": 0.43, "rev-vdW-DF2": 0.34, "RPBE": 0.32}, "agreement": "The slab's 3 methods with dispersion span 0.09 eV, or 21% of r²SCAN+rVV10's value.", "zero_point_term_to_add_eV": {"r²SCAN+rVV10": -0.01}}, {"quantity": "saddle's energy from the gas", "definition": "The energy of saddle 2 less that of the reactants apart. It's negative where the saddle lies below the gas's level.", "eV": {"r²SCAN+rVV10": -2.46, "HSE06-D3(BJ)": -2.33, "rev-vdW-DF2": -1.9, "RPBE": 0.75}, "agreement": "The slab's 3 methods with dispersion agree on the sign, and span 0.56 eV, or 23% of r²SCAN+rVV10's value. RPBE, without dispersion, has the opposite sign to r²SCAN+rVV10."}, {"quantity": "reverse barrier", "definition": "The energy of saddle 2 less that of intermediate 2. It's the largest such rise on the way back from the path's end.", "eV": {"r²SCAN+rVV10": 0.41, "HSE06-D3(BJ)": 0.44, "rev-vdW-DF2": 0.47, "RPBE": 0.58}, "agreement": "The slab's 3 methods with dispersion span 0.06 eV, or 15% of r²SCAN+rVV10's value.", "zero_point_term_to_add_eV": {"r²SCAN+rVV10": -0.13}}, {"quantity": "largest rise", "definition": "Each method's own largest rise from one state to a later one, between the reactants and the products, among the states that it calculated. In r²SCAN+rVV10 it's from the path's start to the products apart.", "eV": {"r²SCAN+rVV10": 0.63, "HSE06-D3(BJ)": 0.58, "rev-vdW-DF2": 0.59, "RPBE": 0.75}, "agreement": "The slab's 3 methods with dispersion span 0.05 eV, or 8% of r²SCAN+rVV10's value.", "zero_point_term_to_add_eV": {"r²SCAN+rVV10": 0.03}}, {"quantity": "adsorption energy", "definition": "The energy of the path's start less that of the reactants apart. It's negative where the gas binds. The value includes a change of the surface's own, in which Zn97–O103 parted. Places near the reacting sites were searched, and DFT also began from the lowest pose of a separate search over the whole face.", "eV": {"r²SCAN+rVV10": -2.88, "HSE06-D3(BJ)": -2.76, "rev-vdW-DF2": -2.24, "RPBE": 0.43}, "agreement": "The slab's 3 methods with dispersion agree on the sign, and span 0.64 eV, or 22% of r²SCAN+rVV10's value. RPBE, without dispersion, has the opposite sign to r²SCAN+rVV10."}, {"quantity": "reaction energy", "definition": "The energy of the products apart less that of the reactants apart. It's negative where the step releases energy. The surface after was relaxed from this path's end, and may not be in its lowest form.", "eV": {"r²SCAN+rVV10": -2.26, "HSE06-D3(BJ)": -2.19, "rev-vdW-DF2": -1.78, "RPBE": 0.0}, "agreement": "The slab's 3 methods with dispersion agree on the sign, and span 0.48 eV, or 21% of r²SCAN+rVV10's value."}, {"quantity": "reaction energy before anything leaves", "definition": "The energy of the path's end less that of the reactants apart.", "eV": {"r²SCAN+rVV10": -2.73, "HSE06-D3(BJ)": -2.66, "rev-vdW-DF2": -2.2, "RPBE": 0.21}, "agreement": "The slab's 3 methods with dispersion agree on the sign, and span 0.53 eV, or 19% of r²SCAN+rVV10's value. RPBE, without dispersion, has the opposite sign to r²SCAN+rVV10."}, {"quantity": "desorption energy of what leaves", "definition": "The energy of the products apart less that of the path's end. It includes the surface's relaxation afterwards, and no barrier to it was searched for.", "eV": {"r²SCAN+rVV10": 0.47, "HSE06-D3(BJ)": 0.47, "rev-vdW-DF2": 0.42, "RPBE": -0.22}, "agreement": "The slab's 3 methods with dispersion agree on the sign, and span 0.05 eV, or 11% of r²SCAN+rVV10's value. RPBE, without dispersion, has the opposite sign to r²SCAN+rVV10.", "zero_point_term_to_add_eV": {"r²SCAN+rVV10": -0.03}}], "rate_constants": {"about": "log₁₀ of rates in s⁻¹ over one saddle at one site, by harmonic transition-state theory. Each takes its method's energies, and r²SCAN+rVV10's quantum vibrations of the atoms that the zero-point terms cover, with those under 50 cm⁻¹ raised to that. The spread is that of the methods with dispersion. It isn't the whole error, since tunnelling, other paths, anharmonic motion and the other atoms' entropy are left out. None is given where a barrier is too low for the theory, or from a molecule that the method binds by under 3kT. They haven't been checked against measurements, and aren't rates of growth or etching.", "tables": [{"of": "From the path's start over saddle 2. The molecule can desorb instead, so this doesn't rank gases by how readily they react. The products lie above this saddle, so the whole step can be far slower. ", "rates": [{"log10_per_second": {"RPBE": null}, "spread_in_decades": 1.2}, {"celsius": 200, "log10_per_second": {"HSE06-D3(BJ)": 7.2, "rev-vdW-DF2": 8.2, "RPBE": null}, "spread_in_decades": 1.0}, {"celsius": 300, "log10_per_second": {"r²SCAN+rVV10": 8.0, "HSE06-D3(BJ)": 7.9, "rev-vdW-DF2": 8.7, "RPBE": null}, "spread_in_decades": 0.8}, {"celsius": 400, "log10_per_second": {"r²SCAN+rVV10": 8.5, "HSE06-D3(BJ)": 8.4, "rev-vdW-DF2": 9.1, "RPBE": null}, "spread_in_decades": 0.7}]}, {"of": "Backwards from intermediate 2 over saddle 2. The molecule can desorb instead, so this doesn't rank gases by how readily they react.", "rates": [{"log10_per_second": {"RPBE": null}, "spread_in_decades": 0.9}, {"celsius": 200, "log10_per_second": {"r²SCAN+rVV10": 9.4, "HSE06-D3(BJ)": 9.0, "rev-vdW-DF2": 8.7, "RPBE": null}, "spread_in_decades": 0.7}, {"celsius": 300, "log10_per_second": {"r²SCAN+rVV10": 9.9, "HSE06-D3(BJ)": 9.6, "rev-vdW-DF2": 9.3, "RPBE": null}, "spread_in_decades": 0.6}, {"celsius": 400, "log10_per_second": {"r²SCAN+rVV10": 10.3, "HSE06-D3(BJ)": 10.0, "rev-vdW-DF2": 9.8, "RPBE": null}, "spread_in_decades": 0.5}]}]}, "notes": ["Where two minima follow each other on the path, the saddle between them wasn't located. They can differ in conformation or in bonding.", "A separate search over sites and conformers found no product of this equation alone that lies more than 0.05 eV below this path's.", "The first path began above the adsorbed complex, and had its top at -2.21 eV from the reactants apart in r²SCAN+rVV10. So the potential also drove the step's bonds from that complex, and DFT tried the lowest of those paths. This record gives the second path. The first's last energy is -1.93 eV."], "states": {"about": "All of these are r²SCAN+rVV10's, unless a key names another method. An atom's number is its place in the cell, and a bonded neighbour is any atom within about 1.3 times the sum of the covalent radii, which at a saddle can be a mere contact. Energies count from the surface before the step, with any arriving gas far away. An imaginary wavenumber is from DFT's curvature along a direction that the optimiser's model gave, so its size is a lower limit. Stiff vibrations are the harmonic ones above 1300 cm⁻¹, of the atoms around the reacting bonds alone. A slab's gap and edges are those of the whole thin slab at its k-points, surface states and underside included, so they aren't the material's own. Where a molecule has no bound empty level, its LUMO is a state of its box. The dipole is the whole cell's, and is positive where its positive end is on top.", "in_order": [{"state": "the surface before the step", "is": "a minimum", "lengths_Å": {"O106–H112": 0.96}, "stiff_vibrations_per_cm": [3830], "bonded_neighbours_Å": {"O106": "H112 0.96, Zn102 2.09, Zn92 2.20, Zn94 2.21", "H112": "O106 0.96"}, "bader_charges_e": {"O106": -1.25, "H112": 0.54}, "gap_eV": {"r²SCAN+rVV10": 1.57, "HSE06-D3(BJ)": 2.86}, "band_edges_from_the_vacuum_eV": {"r²SCAN+rVV10": {"highest_filled": -4.23, "lowest_empty": -2.67}, "HSE06-D3(BJ)": {"highest_filled": -4.99, "lowest_empty": -2.13}}, "dipole_e_Å": 0.35}, {"state": "the arriving gas", "is": "a molecule of SnC₈H₂₄N₄", "lengths_Å": {"Sn115–N117": 2.03}, "bonded_neighbours_Å": {"Sn115": "N117 2.03, N135 2.03, N144 2.03, N126 2.03", "N117": "C116 1.45, C118 1.45, Sn115 2.03"}, "bader_charges_e": {"Sn115": 2.14, "N117": -1.23}, "homo_lumo_gap_eV": {"r²SCAN+rVV10": 3.89, "HSE06-D3(BJ)": 4.82}}, {"state": "the path's start", "is": "a minimum", "energy_eV": -2.88, "lengths_Å": {"H112–N117": 4.17, "Sn115–O106": 4.24, "O106–H112": 0.96, "Sn115–N117": 2.04}, "bonded_neighbours_Å": {"O106": "H112 0.96, Zn102 2.04, Zn94 2.23", "H112": "O106 0.96", "Sn115": "N117 2.04, N135 2.10, N126 2.15, N144 2.18, O103 2.11", "N117": "C118 1.44, C116 1.44, Sn115 2.04"}, "bader_charges_e": {"O106": -1.24, "H112": 0.54, "Sn115": 2.25, "N117": -1.26, "sum over the atoms from the gas": 0.04}, "gap_eV": {"r²SCAN+rVV10": 1.28, "HSE06-D3(BJ)": 2.39}, "dipole_e_Å": -0.09, "other_bonds_since_the_reactants": "Zn94–O107, Zn95–N144, Zn97–N126, Zn98–O107 and O103–Sn115 formed, and Zn92–O106, Zn93–O107, Zn95–O103, Zn95–O107 and Zn97–O103 parted"}, {"state": "saddle 1", "is": "a saddle", "energy_eV": -2.49, "lengths_Å": {"H112–N117": 2.07, "Sn115–O106": 3.45, "O106–H112": 0.98, "Sn115–N117": 2.15}, "angles_deg": {"O106–H112–N117": 134, "Sn115–N117–H112": 97, "H112–O106–Sn115": 65, "N117–Sn115–O106": 55}, "imaginary_wavenumber_per_cm": 160, "bonded_neighbours_Å": {"O106": "H112 0.98, H109 1.14, Zn102 2.02", "H112": "O106 0.98", "Sn115": "O103 1.98, N135 2.10, N117 2.15, N126 2.16, N144 2.32", "N117": "C118 1.45, C116 1.46, Sn115 2.15"}, "bader_charges_e": {"O106": -1.26, "H112": 0.59, "Sn115": 2.22, "N117": -1.2}, "gap_eV": {"r²SCAN+rVV10": 0.87, "HSE06-D3(BJ)": 1.96}, "dipole_e_Å": -0.07, "other_bonds_since_the_reactants": "Zn94–O107, Zn95–N144, Zn97–N126, Zn98–O107, O103–Sn115 and O106–H109 formed, and Zn92–O106, Zn93–O107, Zn94–O106, Zn95–O103, Zn95–O107, Zn97–O103 and O103–H109 parted"}, {"state": "intermediate 1", "is": "a minimum", "energy_eV": -2.49, "lengths_Å": {"H112–N117": 1.89, "Sn115–O106": 3.41, "O106–H112": 0.99, "Sn115–N117": 2.18}, "other_bonds_since_the_reactants": "Zn94–O107, Zn95–N144, Zn97–N126, Zn98–O107, O103–Sn115 and O106–H109 formed, and Zn92–O106, Zn93–O107, Zn94–O106, Zn95–O103, Zn95–O107, Zn97–O103 and O103–H109 parted"}, {"state": "saddle 2", "is": "a saddle", "energy_eV": -2.46, "lengths_Å": {"H112–N117": 1.46, "Sn115–O106": 3.37, "O106–H112": 1.11, "Sn115–N117": 2.25}, "angles_deg": {"O106–H112–N117": 155, "Sn115–N117–H112": 95, "H112–O106–Sn115": 51, "N117–Sn115–O106": 48}, "imaginary_wavenumber_per_cm": 226, "bonded_neighbours_Å": {"O106": "H109 1.00, H112 1.11, Zn102 2.02", "H112": "O106 1.11", "Sn115": "O103 1.94, N135 2.09, N126 2.17, N117 2.25, N144 2.33", "N117": "C118 1.46, C116 1.47, Sn115 2.25"}, "bader_charges_e": {"O106": -1.27, "H112": 0.58, "Sn115": 2.2, "N117": -1.18}, "gap_eV": {"r²SCAN+rVV10": 1.25, "HSE06-D3(BJ)": 2.35}, "dipole_e_Å": 0.05, "other_bonds_since_the_reactants": "Zn94–O107, Zn95–N144, Zn97–N126, Zn98–O107, O103–Sn115 and O106–H109 formed, and Zn92–O106, Zn93–O107, Zn94–O106, Zn95–O103, Zn95–O107, Zn97–O103 and O103–H109 parted"}, {"state": "intermediate 2", "is": "a minimum", "energy_eV": -2.87, "lengths_Å": {"H112–N117": 1.04, "Sn115–O106": 3.65, "O106–H112": 1.81, "Sn115–N117": 2.47}, "bonded_neighbours_Å": {"O106": "H109 0.98, Zn102 1.94", "H112": "N117 1.04", "Sn115": "O103 1.92, N135 2.06, N126 2.15, N144 2.25, N117 2.47", "N117": "H112 1.04, C118 1.46, C116 1.48, Sn115 2.47"}, "bader_charges_e": {"O106": -1.26, "H112": 0.46, "Sn115": 2.21, "N117": -1.12}, "gap_eV": {"r²SCAN+rVV10": 1.67, "HSE06-D3(BJ)": 2.89}, "dipole_e_Å": 0.24, "other_bonds_since_the_reactants": "Zn94–O107, Zn95–N144, Zn97–N126, Zn98–O107, O103–Sn115 and O106–H109 formed, and Zn91–O105, Zn92–O106, Zn93–O107, Zn94–O106, Zn95–O103, Zn95–O107, Zn97–O103 and O103–H109 parted"}, {"state": "intermediate 3", "is": "a minimum", "energy_eV": -2.77, "lengths_Å": {"H112–N117": 1.03, "Sn115–O106": 3.78, "O106–H112": 1.86, "Sn115–N117": 4.97}, "other_bonds_since_the_reactants": "Zn94–O107, Zn95–N144, Zn97–N126, Zn98–O107, O103–Sn115 and O106–H109 formed, and Zn92–O106, Zn93–O107, Zn94–O106, Zn95–O103, Zn95–O107, Zn97–O103 and O103–H109 parted"}, {"state": "saddle 3", "is": "a saddle", "energy_eV": -2.68, "lengths_Å": {"H112–N117": 1.02, "Sn115–O106": 2.89, "O106–H112": 1.98, "Sn115–N117": 4.46}, "angles_deg": {"O106–H112–N117": 160, "Sn115–N117–H112": 52, "H112–O106–Sn115": 106, "N117–Sn115–O106": 41}, "imaginary_wavenumber_per_cm": 58, "bonded_neighbours_Å": {"O106": "H109 0.97, Zn102 1.94", "H112": "N117 1.02", "Sn115": "O103 1.92, N135 2.03, N126 2.13, N144 2.21", "N117": "H112 1.02, C118 1.44, C116 1.45"}, "bader_charges_e": {"O106": -1.26, "H112": 0.43, "Sn115": 2.15, "N117": -1.09}, "gap_eV": {"r²SCAN+rVV10": 1.59, "HSE06-D3(BJ)": 2.73}, "dipole_e_Å": -0.05, "other_bonds_since_the_reactants": "Zn94–O107, Zn95–N144, Zn97–N126, Zn98–O107, O103–Sn115 and O106–H109 formed, and Zn92–O106, Zn93–O107, Zn94–O106, Zn95–O103, Zn95–O107, Zn97–O103 and O103–H109 parted"}, {"state": "the path's end", "is": "a minimum", "energy_eV": -2.73, "lengths_Å": {"H112–N117": 1.02, "Sn115–O106": 2.35, "O106–H112": 2.1, "Sn115–N117": 4.25}, "bonded_neighbours_Å": {"O106": "H109 0.97, Zn102 2.03, Sn115 2.35", "H112": "N117 1.02", "Sn115": "O103 1.94, O106 2.35, N135 2.03, N126 2.14, N144 2.31", "N117": "H112 1.02, C118 1.44, C116 1.45"}, "bader_charges_e": {"O106": -1.25, "H112": 0.4, "Sn115": 2.21, "N117": -1.08}, "gap_eV": {"r²SCAN+rVV10": 1.44, "HSE06-D3(BJ)": 2.56}, "dipole_e_Å": -0.11, "other_bonds_since_the_reactants": "Zn94–O107, Zn95–N144, Zn97–N126, Zn98–O107, O103–Sn115 and O106–H109 formed, and Zn92–O106, Zn93–O107, Zn94–O106, Zn95–O103, Zn95–O107, Zn97–O103 and O103–H109 parted"}, {"state": "the surface after the step", "is": "a minimum", "lengths_Å": {"Sn115–O106": 2.29}, "bonded_neighbours_Å": {"O106": "H109 0.97, Zn102 2.03, Sn115 2.29", "Sn115": "O103 1.93, O106 2.29, N135 2.04, N126 2.15, N144 2.32"}, "bader_charges_e": {"O106": -1.24, "Sn115": 2.22}, "gap_eV": {"r²SCAN+rVV10": 1.49, "HSE06-D3(BJ)": 2.62}, "band_edges_from_the_vacuum_eV": {"r²SCAN+rVV10": {"highest_filled": -4.7, "lowest_empty": -3.21}, "HSE06-D3(BJ)": {"highest_filled": -5.36, "lowest_empty": -2.74}}, "dipole_e_Å": -0.02, "other_bonds_since_the_reactants": "Zn94–O107, Zn95–N144, Zn97–N126, Zn98–O107, O103–Sn115 and O106–H109 formed, and Zn92–O106, Zn93–O107, Zn94–O106, Zn95–O103, Zn95–O107, Zn97–O103 and O103–H109 parted"}, {"state": "the leaving gas", "is": "a molecule of C₂H₇N", "lengths_Å": {"H112–N117": 1.01}, "bonded_neighbours_Å": {"H112": "N117 1.01", "N117": "H112 1.01, C118 1.45, C116 1.45"}, "bader_charges_e": {"H112": 0.34, "N117": -1.03}, "homo_lumo_gap_eV": {"r²SCAN+rVV10": 5.14, "HSE06-D3(BJ)": 5.58}}]}, "structures": {"about": "Positions in Å of the reacting groups and the atoms that hold them, with the vacuum along +z. The slab is periodic in its plane, so two bonded atoms may be printed a cell apart. The minima and saddles are r²SCAN+rVV10's.", "the path's start": "Zn94 0.81 4.79 15.70; Zn95 0.88 11.28 15.50; Zn97 -2.01 9.63 15.52; Zn102 -1.75 6.39 15.37; O103 0.48 8.53 17.28; O106 -0.51 6.07 16.96; H109 0.12 7.64 17.49; H112 -0.83 5.40 17.57; Sn115 -0.32 9.98 18.60; C116 0.96 7.52 19.99; N117 0.03 8.62 20.08; C118 -0.91 8.44 21.16; H119 0.47 6.56 19.76; H120 1.71 7.70 19.22; H121 1.48 7.38 20.95; H122 -0.41 8.39 22.14; H123 -1.49 7.50 21.05; H124 -1.62 9.27 21.20; C125 -3.25 10.69 17.93; N126 -2.21 9.69 17.60; C127 -2.70 8.38 18.09; H128 -4.22 10.32 17.58; H129 -3.32 10.85 19.01; H130 -3.03 11.65 17.45; H131 -2.93 8.41 19.16; H132 -3.62 8.12 17.57; H133 -1.96 7.60 17.91; C134 -1.55 12.68 19.77; N135 -0.87 11.43 20.00; C136 -0.13 11.52 21.25; H137 -2.39 12.82 20.47; H138 -0.89 13.55 19.89; H139 -1.96 12.74 18.76; H140 0.46 10.62 21.41; H141 0.55 12.38 21.26; H142 -0.81 11.64 22.11; C143 2.44 10.74 17.93; N144 1.11 11.26 17.56; C145 1.04 12.66 18.00; H146 2.50 9.69 17.66; H147 3.23 11.29 17.39; H148 2.63 10.85 19.00; H149 1.86 13.23 17.54; H150 1.12 12.76 19.09; H151 0.10 13.12 17.69", "saddle 1": "Zn94 0.88 4.65 15.58; Zn95 0.85 11.26 15.50; Zn97 -1.97 9.67 15.51; Zn102 -1.82 6.47 15.37; O103 0.71 8.10 17.34; O106 -0.94 6.30 17.17; H109 -0.14 7.10 17.26; H112 -1.36 6.47 18.04; Sn115 -0.18 9.36 18.58; C116 0.15 6.59 19.99; N117 -0.83 7.62 19.68; C118 -1.66 7.85 20.84; H119 -0.35 5.62 20.15; H120 0.85 6.46 19.16; H121 0.73 6.80 20.90; H122 -1.09 7.95 21.78; H123 -2.37 7.02 21.00; H124 -2.26 8.76 20.74; C125 -2.61 11.09 18.01; N126 -2.09 9.76 17.64; C127 -3.13 8.78 17.99; H128 -3.51 11.33 17.43; H129 -2.90 11.14 19.07; H130 -1.87 11.86 17.81; H131 -3.34 8.74 19.06; H132 -4.05 9.06 17.48; H133 -2.83 7.78 17.67; C134 -0.53 11.24 21.04; N135 0.40 10.41 20.31; C136 1.25 9.66 21.21; H137 -1.22 10.69 21.70; H138 0.02 11.95 21.67; H139 -1.14 11.84 20.35; H140 1.95 9.03 20.65; H141 1.85 10.36 21.81; H142 0.71 9.01 21.91; C143 2.33 10.75 17.87; N144 0.94 11.09 17.53; C145 0.73 12.45 18.05; H146 2.54 9.72 17.57; H147 3.05 11.42 17.36; H148 2.51 10.85 18.95; H149 1.51 13.13 17.66; H150 0.79 12.48 19.14; H151 -0.23 12.86 17.73", "saddle 2": "Zn94 0.89 4.63 15.55; Zn95 0.86 11.27 15.52; Zn97 -1.96 9.65 15.49; Zn102 -1.85 6.47 15.38; O103 0.91 8.12 17.34; O106 -1.11 6.32 17.26; H109 -0.25 6.81 17.15; H112 -1.24 6.74 18.28; Sn115 -0.12 9.29 18.51; C116 0.30 6.46 19.81; N117 -0.80 7.39 19.51; C118 -1.68 7.45 20.67; H119 -0.10 5.44 19.93; H120 1.02 6.47 19.00; H121 0.81 6.72 20.75; H122 -1.13 7.68 21.59; H123 -2.18 6.49 20.83; H124 -2.45 8.21 20.55; C125 -2.50 11.11 17.93; N126 -2.04 9.75 17.62; C127 -3.13 8.84 18.02; H128 -3.41 11.35 17.36; H129 -2.76 11.22 18.99; H130 -1.74 11.84 17.68; H131 -3.39 8.95 19.07; H132 -4.03 9.10 17.45; H133 -2.87 7.80 17.82; C134 -0.58 10.93 21.07; N135 0.41 10.20 20.31; C136 1.29 9.45 21.17; H137 -1.27 10.29 21.64; H138 -0.08 11.59 21.79; H139 -1.18 11.57 20.42; H140 2.01 8.87 20.59; H141 1.85 10.13 21.82; H142 0.77 8.74 21.84; C143 2.35 10.80 17.89; N144 0.95 11.13 17.55; C145 0.72 12.46 18.11; H146 2.58 9.78 17.58; H147 3.05 11.49 17.40; H148 2.52 10.88 18.97; H149 1.51 13.15 17.78; H150 0.74 12.45 19.21; H151 -0.23 12.89 17.77", "saddle 3": "Zn94 0.90 4.63 15.54; Zn95 0.87 11.28 15.50; Zn97 -2.04 9.63 15.42; Zn102 -1.83 6.51 15.50; O103 1.11 8.02 17.31; O106 -1.29 6.66 17.36; H109 -0.32 6.70 17.32; H112 -1.00 5.47 18.91; Sn115 -0.16 9.21 18.12; C116 0.84 4.90 19.58; N117 -0.58 5.08 19.76; C118 -1.25 3.88 20.20; H119 1.11 3.99 19.00; H120 1.26 5.76 19.05; H121 1.34 4.81 20.55; H122 -0.93 3.61 21.21; H123 -1.06 2.99 19.56; H124 -2.33 4.04 20.22; C125 -2.54 11.09 17.88; N126 -2.14 9.71 17.55; C127 -3.13 8.80 18.17; H128 -3.58 11.26 17.55; H129 -2.50 11.30 18.95; H130 -1.91 11.80 17.36; H131 -3.21 8.98 19.25; H132 -4.11 9.00 17.72; H133 -2.84 7.77 18.00; C134 -1.04 9.50 21.04; N135 0.05 9.23 20.14; C136 0.98 8.26 20.70; H137 -1.64 8.60 21.29; H138 -0.65 9.90 21.99; H139 -1.72 10.25 20.63; H140 1.77 8.03 19.98; H141 1.45 8.68 21.60; H142 0.49 7.32 20.98; C143 2.30 10.77 17.99; N144 0.91 11.06 17.57; C145 0.54 12.33 18.23; H146 2.59 9.79 17.62; H147 2.98 11.54 17.60; H148 2.39 10.77 19.08; H149 1.34 13.06 18.07; H150 0.42 12.20 19.32; H151 -0.37 12.76 17.82", "the path's end": "Zn94 0.92 4.61 15.53; Zn95 0.85 11.25 15.53; Zn97 -2.06 9.64 15.40; Zn102 -1.80 6.55 15.48; O103 1.28 7.97 17.25; O106 -1.14 6.87 17.38; H109 -0.21 6.59 17.29; H112 -1.01 5.50 18.96; Sn115 -0.22 8.93 18.03; C116 0.82 4.86 19.59; N117 -0.60 5.08 19.79; C118 -1.31 3.90 20.21; H119 1.04 3.95 18.99; H120 1.26 5.72 19.09; H121 1.32 4.73 20.56; H122 -0.98 3.59 21.21; H123 -1.16 3.02 19.54; H124 -2.38 4.10 20.26; C125 -2.56 10.94 17.94; N126 -2.19 9.58 17.51; C127 -3.21 8.66 18.04; H128 -3.61 11.13 17.67; H129 -2.47 11.10 19.02; H130 -1.96 11.68 17.42; H131 -3.21 8.64 19.14; H132 -4.19 9.01 17.71; H133 -3.05 7.65 17.69; C134 -1.14 9.04 20.96; N135 -0.02 9.00 20.05; C136 1.10 8.26 20.61; H137 -1.56 8.04 21.17; H138 -0.83 9.47 21.92; H139 -1.94 9.67 20.57; H140 1.89 8.13 19.87; H141 1.52 8.80 21.47; H142 0.79 7.26 20.96; C143 2.21 10.68 18.01; N144 0.83 10.93 17.56; C145 0.41 12.16 18.25; H146 2.55 9.72 17.62; H147 2.88 11.48 17.68; H148 2.26 10.64 19.11; H149 1.23 12.90 18.20; H150 0.20 11.98 19.32; H151 -0.46 12.63 17.79"}, "notes_on_the_results": {"doubts": ["By intermediate 1, O103–H109 parted too. The equation doesn't show that, and the energies include it."]}, "run_times": ["search for the step's paths with the learned potential PET-MAD and D3(BJ) (151 atoms): 7,839 s on 16 vCPUs (AMD EPYC).", "first guesses at the step's saddles with the learned potential PET-MAD and D3(BJ) (151 atoms): 771 s on 16 vCPUs (AMD EPYC).", "searches for saddles and their ends with a learned potential, and not DFT, 3 runs (151 atoms): 30 to 509 s each on one shared H100.", "turning groups about their bonds, with no energies: 5 s on 4 vCPUs (AMD EPYC).", "relaxations with a learned potential, and not DFT, 2 runs (141 to 151 atoms): 35 to 61 s each on one shared H100.", "checks of the proposed structures with the learned potential PET-MAD and D3(BJ), 2 runs (151 atoms): 70 to 594 s each on 8 vCPUs (AMD EPYC).", "r²SCAN+rVV10 relaxation in our DFT code, with the learned potential PET-MAD choosing the steps, 15 runs (114 to 151 atoms): 48 to 571 s each on 16 vCPUs (AMD EPYC, AMD EPYC 9755, Intel Xeon).", "r²SCAN+rVV10 single point in our DFT code, with a search for lower electronic states, 26 runs (114 to 151 atoms): 67 to 185 s each on 16 vCPUs (AMD EPYC, AMD EPYC 9755, AMD EPYC 9R45, Intel Xeon, Intel Xeon 6975P-C, Intel Xeon Platinum 8259CL).", "r²SCAN+rVV10 relaxation of a molecule in our DFT code, with the learned potential PET-MAD choosing the steps (37 atoms): 37 s on 16 vCPUs (AMD EPYC).", "r²SCAN+rVV10 single point of a molecule in our DFT code, with a search for lower electronic states (37 atoms): 30 s on 16 vCPUs (AMD EPYC).", "r²SCAN+rVV10 search for saddles and their ends in our DFT code, with the learned potential PET-MAD choosing the steps, 2 runs (151 atoms): 2,346 to 3,807 s each on 16 vCPUs (AMD EPYC 9755, Intel Xeon).", "search for the lowest product with the learned potential PET-MAD and D3(BJ) (151 atoms): 557 s on 16 vCPUs (AMD EPYC).", "relaxations with the learned potential PET-MAD and D3(BJ) (141 atoms): 116 s on 16 vCPUs (Intel Xeon).", "r²SCAN+rVV10 relaxation of a molecule in our DFT code, with the learned potential PET-MAD choosing the steps, 3 runs (10 atoms): 25 to 76 s each on 8 vCPUs (AMD EPYC, AMD EPYC 9755, Intel Xeon).", "r²SCAN+rVV10 single point of a molecule in our DFT code, with a search for lower electronic states, 3 runs (10 atoms): 27 to 65 s each on 8 vCPUs (AMD EPYC, AMD EPYC 9755, Intel Xeon).", "rev-vdW-DF2 single point in our DFT code, with a search for lower electronic states, 3 runs (114 to 151 atoms): 50 to 106 s each on 16 vCPUs (AMD EPYC, AMD EPYC 9755).", "RPBE single point in our DFT code, with a search for lower electronic states, 3 runs (114 to 151 atoms): 37 to 81 s each on 16 vCPUs (AMD EPYC, AMD EPYC 9755).", "HSE06-D3(BJ) single point in our DFT code, with a search for lower electronic states, 2 runs (141 to 151 atoms): 16 to 21 s each on one H100.", "rev-vdW-DF2 single point of a molecule in our DFT code, with a search for lower electronic states (37 atoms): 29 s on 16 vCPUs (AMD EPYC).", "RPBE single point of a molecule in our DFT code, with a search for lower electronic states (37 atoms): 18 s on 16 vCPUs (AMD EPYC).", "HSE06-D3(BJ) single point of a molecule in our DFT code, with a search for lower electronic states (37 atoms): 10 s on one H200.", "rev-vdW-DF2 single point of a molecule in our DFT code, with a search for lower electronic states, 2 runs (10 atoms): 12 to 23 s each on 8 vCPUs (AMD EPYC, AMD EPYC 9755).", "RPBE single point of a molecule in our DFT code, with a search for lower electronic states, 2 runs (10 atoms): 9 to 13 s each on 8 vCPUs (AMD EPYC, AMD EPYC 9755).", "HSE06-D3(BJ) single point of a molecule in our DFT code, with a search for lower electronic states, 2 runs (10 atoms): 18 to 27 s each on 8 vCPUs (AMD EPYC, AMD EPYC 9755).", "HSE06-D3(BJ) single point in our DFT code, with a search for lower electronic states (114 atoms): 17 s on one H200.", "rev-vdW-DF2 single points on 5 structures in our DFT code, with a search for lower electronic states (151 atoms): 687 s on 16 vCPUs (AMD EPYC 9755).", "RPBE single points on 5 structures in our DFT code, with a search for lower electronic states (151 atoms): 392 s on 16 vCPUs (AMD EPYC 9755).", "HSE06-D3(BJ) single points on 5 structures in our DFT code, with a search for lower electronic states (151 atoms): 2,578 s on 16 vCPUs (AMD EPYC 9755).", "r²SCAN+rVV10 force constants by finite differences in our DFT code, 16 runs (37 to 151 atoms): 273 to 2,498 s each on 16 vCPUs (AMD EPYC, AMD EPYC 9755, Intel Xeon).", "r²SCAN+rVV10 force constants by finite differences in our DFT code, 2 runs (10 atoms): 112 to 396 s each on 8 vCPUs (AMD EPYC 9755, Intel Xeon).", "search for paths from the adsorbed complex with the learned potential PET-MAD and D3(BJ) (151 atoms): 6,588 s on 8 vCPUs (AMD EPYC 9755).", "r²SCAN+rVV10 search for a saddle in our DFT code, with the learned potential PET-MAD choosing the steps, 2 runs (151 atoms): 253 to 254 s each on 16 vCPUs (AMD EPYC 9755).", "rev-vdW-DF2 single points on 6 structures in our DFT code, with a search for lower electronic states (151 atoms): 542 s on 16 vCPUs (AMD EPYC 9755).", "RPBE single points on 6 structures in our DFT code, with a search for lower electronic states (151 atoms): 374 s on 16 vCPUs (AMD EPYC 9755).", "HSE06-D3(BJ) single points on 6 structures in our DFT code, with a search for lower electronic states (151 atoms): 89 s on one H100.", "ωB97M-V single point in our DFT code, with a search for lower electronic states (151 atoms): 27 s on one H100."]}